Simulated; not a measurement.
{"formula": "Na2H2P2O7", "space_group": "Fddd", "property": "lattice thermal conductivity", "of": {"temperature_K": 300}, "method": {"name": "harmonic phonons by finite displacements in r²SCAN", "program": "Our DFT code for the forces and phonopy 4.13 for the interpolation, with our own scripts for the force constants and sums", "known_error": "In our tests of r²SCAN, 11 of 136 crystals with a measured structure had an imaginary mode, and in 7 crystals whose lowest mode was at 20i to 73i cm⁻¹, VASP's lay within 9 cm⁻¹ of it."}, "notes": ["The remaining notes are on the crystal's structure and ground state.", "The gap in r²SCAN is typically 20 to 30% too narrow, by our tests."], "caution": "Some of these results are doubtful; see the notes after them.", "structure": {"origin_choice": 2, "cell": {"a": 6.839, "b": 12.273, "c": 27.235}, "sites": [["Na", "32h", 0.0253, 0.2668, 0.4235], ["H", "16f", 0.125, 0.4465, 0.125], ["H", "16g", 0.125, 0.125, 0.5084], ["P", "32h", 0.0328, 0.018, 0.302], ["O", "16g", 0.125, 0.125, 0.2776], ["O", "32h", 0.0288, 0.0442, 0.7439], ["O", "32h", 0.0674, 0.2867, 0.3339], ["O", "32h", 0.101, 0.3047, 0.6685]], "relaxed_in": "r²SCAN", "starting_structure": "a measured one from the Crystallography Open Database"}, "values": {"conductivity_W_per_m_K": null}, "ground_state": {"method": "r²SCAN", "program": "our DFT code", "energy_above_hull_meV_per_atom": 0, "magnetic_order": "none"}, "notes_on_the_results": {"notes": ["No conductivity was calculated, since the Boltzmann equation needs every phonon to be real.", "There are imaginary modes at 5 of the 5 wavevectors that were calculated. The lowest calculated mode is 684i cm⁻¹ at Γ. It has 69% of its kinetic energy on H, 19% on P and 11% on O. H moves furthest. So the crystal would distort at 0 K, unless zero-point motion prevents it. Heat can make such a structure stable, which harmonic phonons can't show."]}, "run_times": {"this_property": ["Our DFT code, r²SCAN single point (52 atoms, 24 k-points): 43 s on 4 vCPUs (Intel Xeon).", "Our DFT code, r²SCAN single point, 181 runs: from 9 s (52 atoms, 24 k-points) to 70 s (104 atoms, 12 k-points) on 16 vCPUs, summing to 81 min.", "Our DFT code, r²SCAN DFPT permittivity and Born charges with their ground state (52 atoms, 20 k-points, further k-points of its own for the field's response): 24 s on 16 vCPUs (AMD EPYC).", "phonopy, phonon spectrum and thermal properties from given force constants (52 atoms): 30 s on 4 vCPUs (AMD EPYC).", "phonopy, phonon density of states from given force constants (52 atoms): 13 s on 4 vCPUs (AMD EPYC).", "Together these used 22 vCPU-hours."]}}